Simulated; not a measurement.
{"material": "amorphous Ti₃₇Zr₃₇Hf₂₆ oxide", "family": "amorphous high-κ oxides", "design": {"base": "Hf", "second": "Zr", "second_percent": 37, "third": "Ti", "third_percent": 37, "fourth": null, "fourth_percent": 0, "nitrogen": 0}, "nominal_atomic_percent": {"Hf": 8.67, "O": 66.67, "Ti": 12.33, "Zr": 12.33}, "method": "One cell of this glass, which learned potentials quenched from the melt and DFT then relaxed. One cell's values scatter about the glass's. Springs kept the hot anions from pairing. So fast a quench leaves more disorder than a real glass has, and the composition may really crystallise or unmix. VASP then calculated the cells in r²SCAN+rVV10 at one k-point, without spin. A cell counts as relaxed if no force is over 0.15 eV/Å. A learned potential proposes how the ions follow a strain or a field, and directions in which it slides are pinned. That can leave one cell's modulus a fifth too high. The moduli are Voigt's averages, an upper bound. Neighbours are counted within 1.32 times the cation's usual distance to its three nearest anions, and their means are over the cations. The mean bond length averages each kind of bond's median. The formation energy is from the elements' crystals and molecules, whose runs had their own cutoff and k-meshes, with no correction. The electrons' responses are plain r²SCAN's. The spectrum is of independent electrons on a finer mesh, with the empty bands raised by HSE06's shift. Tauc's line is fitted where α is 30,000 to 200,000 per cm, and no gap is given where it ends well below the cells' lowest transitions. The index is at 633 nm, from ε∞ in a finite field, with that spectrum's dispersion.", "check_against_measurements": {"summary": "Against measurements on dense films and bulk glasses of oxides and oxynitrides, this method's mean error, and its root-mean-square error in a change, were: density 1% low and 5% (45 cases); Young's modulus 18% low and 21% (29 cases); index 1% high and 3% (34 cases); dielectric constant κ 3% low and 37% (76 cases); Tauc gap 13% low and 23% (31 cases, and 1 with no value). Over amorphous materials of all sorts, they were 1% high and 2% for 50 bond lengths, and 1% high and 13% for 53 coordination numbers. No formation energy or thermal conductivity was compared.", "properties": {"density": {"bar": "met", "least_change_taken_as_resolved": "12%"}, "Young's modulus": {"bar": "missed, with an error in a change of 21% (23% among films), against a bar of 11% and 64% for predicting no change", "least_change_taken_as_resolved": "26%"}, "refractive index": {"bar": "missed, with an error in a change of 4.1% among films, against a bar of 3.5% and 19% for predicting no change", "least_change_taken_as_resolved": "7%"}, "dielectric constant κ": {"bar": "missed, with an error in a change of 37% (45% among films), against a bar of 15% and 90% for predicting no change", "least_change_taken_as_resolved": "57%"}, "Tauc gap": {"bar": "missed, with an error in a change of 23%, against a bar of 9% and 39% for predicting no change", "least_change_taken_as_resolved": "26%"}, "mean bond length": {"bar": "missed, with an error in a change of 2.7% among films, against a bar of 2% and 22% for predicting no change", "least_change_taken_as_resolved": "4%"}, "mean coordination number": {"bar": "missed, with an error in a change of 13% (15% among films), against a bar of 10% and 69% for predicting no change", "least_change_taken_as_resolved": "17%"}}}, "known_limit": "In the comparison with measurements, five of nine films with much La or Zr had a calculated κ of 1.6 to 1.8 times the measured one, though two of LaLuO₃ had a third too little. So a rise in κ that comes from adding either may not be real.", "atoms_in_the_cell": {"Hf": 9, "O": 66, "Ti": 12, "Zr": 12}, "density_g_per_cm3": 6.186, "youngs_modulus_gpa": 157.873, "mean_coordination": 6.303, "mean_bond_length_angstrom": 2.066, "formation_energy_ev_per_atom": -3.553, "bulk_modulus_gpa": 151.051, "shear_modulus_gpa": 59.538, "failures": [], "structure_from_the_learned_potential": {"cubic_cell_side_angstrom": 10.563, "positions_angstrom": {"Hf": [[5.574, 9.194, 0.384], [2.479, 2.34, 8.464], [5.418, 1.957, 9.82], [0.146, 0.206, 7.079], [0.281, 1.97, 1.227], [1.231, 9.608, 3.171], [4.507, 3.66, 2.622], [0.297, 4.252, 6.965], [7.96, 3.473, 1.272]], "O": [[1.839, 0.645, 1.915], [6.669, 6.132, 9.096], [10.078, 9.253, 4.154], [8.702, 3.767, 3.246], [6.924, 9.777, 4.262], [6.626, 3.543, 10.23], [6.373, 2.813, 2.404], [0.683, 2.225, 7.354], [1.834, 8.197, 9.467], [1.374, 0.421, 5.327], [9.394, 3.314, 5.603], [0.359, 1.932, 3.362], [3.204, 6.163, 5.423], [4.868, 3.924, 4.7], [5.098, 7.607, 4.122], [5.464, 10.331, 2.103], [1.425, 5.995, 1.882], [4.168, 1.666, 3.624], [10.333, 3.876, 1.182], [6.223, 2.399, 7.876], [8.961, 0.975, 8.226], [3.459, 2.308, 6.45], [4.094, 3.534, 9.461], [1.476, 3.924, 5.306], [4.261, 7.748, 1.267], [9.443, 5.753, 6.439], [2.627, 8.373, 7.052], [0.996, 6.403, 7.257], [7.441, 8.789, 9.775], [5.27, 5.114, 1.114], [7.149, 4.335, 6.209], [1.631, 7.841, 4.272], [10.507, 5.842, 4.168], [9.575, 7.507, 0.829], [8.612, 7.493, 4.72], [3.791, 6.211, 9.522], [7.099, 6.657, 6.518], [3.882, 5.66, 2.955], [8.893, 1.95, 0.379], [8.264, 1.176, 3.015], [0.747, 6.027, 9.96], [8.38, 5.36, 0.685], [6.711, 7.648, 1.343], [6.666, 5.695, 3.66], [2.484, 3.519, 3.043], [3.19, 9.775, 3.567], [1.445, 1.774, 10.169], [6.63, 0.45, 10.394], [9.047, 6.931, 8.736], [10.241, 10.542, 0.806], [10.356, 8.658, 6.697], [1.905, 0.122, 8.205], [4.084, 1.024, 8.666], [4.348, 10.064, 6.24], [10.317, 9.551, 9.027], [1.54, 8.65, 1.411], [6.566, 1.922, 5.412], [7.567, 9.358, 6.873], [4.935, 8.968, 8.945], [9.11, 0.753, 5.644], [4.239, 2.12, 1.081], [3.609, 10.136, 0.322], [8.986, 3.893, 8.105], [4.823, 7.377, 6.818], [4.722, 4.762, 7.153], [2.056, 4.304, 8.017]], "Ti": [[10.412, 5.708, 0.875], [8.309, 9.393, 5.187], [5.397, 6.749, 2.494], [0.184, 7.667, 8.416], [5.145, 3.071, 6.37], [3.746, 0.54, 1.945], [10.416, 7.549, 5.104], [3.635, 9.829, 7.824], [8.058, 5.465, 7.7], [5.236, 4.952, 9.873], [8.055, 7.11, 0.073], [9.321, 2.103, 4.114]], "Zr": [[1.982, 5.384, 3.869], [3.06, 6.198, 7.555], [5.45, 5.872, 5.451], [2.504, 7.05, 0.475], [1.463, 10.055, 10.379], [2.312, 2.115, 4.703], [8.037, 2.313, 6.931], [6.313, 1.031, 3.599], [3.537, 8.468, 5.165], [8.468, 5.231, 4.634], [6.502, 8.071, 7.875], [8.674, 0.073, 9.983]]}}, "structure_relaxed_by_dft": {"cubic_cell_side_angstrom": 10.515, "positions_angstrom": {"Hf": [[5.556, 9.161, 0.386], [2.471, 2.325, 8.419], [5.377, 1.941, 9.809], [0.149, 0.185, 7.035], [0.283, 1.957, 1.227], [1.208, 9.59, 3.175], [4.497, 3.642, 2.603], [0.291, 4.238, 6.941], [7.933, 3.462, 1.24]], "O": [[1.828, 0.644, 1.899], [6.632, 6.129, 9.06], [9.999, 9.193, 4.111], [8.654, 3.74, 3.21], [6.855, 9.718, 4.256], [6.598, 3.532, 10.156], [6.353, 2.787, 2.367], [0.696, 2.204, 7.266], [1.866, 8.151, 9.408], [1.386, 0.353, 5.251], [9.344, 3.308, 5.565], [0.363, 1.928, 3.357], [3.183, 6.141, 5.411], [4.833, 3.899, 4.687], [5.07, 7.572, 4.101], [5.455, 10.284, 2.092], [1.416, 5.956, 1.869], [4.161, 1.652, 3.612], [10.278, 3.865, 1.167], [6.188, 2.344, 7.846], [8.948, 0.96, 8.186], [3.448, 2.3, 6.435], [4.061, 3.509, 9.414], [1.469, 3.921, 5.285], [4.258, 7.718, 1.263], [9.389, 5.729, 6.422], [2.591, 8.368, 7.004], [0.978, 6.386, 7.208], [7.41, 8.756, 9.728], [5.243, 5.084, 1.105], [7.106, 4.295, 6.198], [1.609, 7.815, 4.254], [10.435, 5.82, 4.139], [9.54, 7.497, 0.873], [8.541, 7.448, 4.697], [3.77, 6.176, 9.488], [7.061, 6.612, 6.484], [3.86, 5.639, 2.946], [8.869, 1.951, 0.348], [8.25, 1.136, 2.975], [0.706, 6.042, 9.904], [8.343, 5.349, 0.661], [6.696, 7.628, 1.352], [6.624, 5.643, 3.617], [2.472, 3.495, 3.027], [3.195, 9.726, 3.507], [1.44, 1.757, 10.118], [6.609, 0.457, 10.375], [8.994, 6.914, 8.703], [10.198, 10.486, 0.825], [10.294, 8.62, 6.657], [1.896, 0.129, 8.159], [4.064, 1.002, 8.646], [4.347, 10.034, 6.202], [10.281, 9.487, 8.994], [1.546, 8.616, 1.407], [6.559, 1.914, 5.38], [7.535, 9.323, 6.845], [4.915, 8.924, 8.91], [9.084, 0.737, 5.616], [4.208, 2.113, 1.087], [3.605, 10.089, 0.322], [8.951, 3.869, 8.077], [4.789, 7.369, 6.786], [4.707, 4.751, 7.153], [2.042, 4.295, 7.989]], "Ti": [[10.352, 5.694, 0.881], [8.261, 9.341, 5.157], [5.386, 6.718, 2.484], [0.185, 7.631, 8.402], [5.139, 3.063, 6.365], [3.722, 0.514, 1.966], [10.356, 7.514, 5.077], [3.626, 9.791, 7.788], [8.012, 5.436, 7.673], [5.21, 4.928, 9.81], [8.024, 7.104, 0.095], [9.269, 2.088, 4.089]], "Zr": [[1.972, 5.363, 3.852], [3.036, 6.192, 7.531], [5.406, 5.846, 5.424], [2.507, 7.022, 0.495], [1.476, 10.016, 10.335], [2.302, 2.113, 4.694], [8.006, 2.282, 6.9], [6.289, 1.018, 3.573], [3.521, 8.452, 5.142], [8.419, 5.197, 4.613], [6.472, 8.033, 7.844], [8.643, 0.07, 9.946]]}}, "run_times": ["melt and quench on the learned potential PET-MAD-S 1.6 (with VASP's single points, to correct its pressure), 6 runs (96 to 102 atoms): 4,470 to 4,987 s each on 4 vCPUs (AMD EPYC).", "r²SCAN+rVV10 relaxation in VASP, 6 runs (96 to 102 atoms): 293 to 5,064 s each on 16 vCPUs (AMD EPYC, Intel Xeon).", "r²SCAN response to a field in VASP, 4 runs (96 to 102 atoms): 1,057 to 1,880 s each on 16 vCPUs (AMD EPYC, Intel Xeon).", "r²SCAN+rVV10 force constants in VASP, 4 runs (96 to 102 atoms): 308 to 1,170 s each on 16 vCPUs (AMD EPYC).", "r²SCAN+rVV10 elastic constants in VASP, with no result: 1,008 s on 16 vCPUs (Intel Xeon).", "HSE06 levels in VASP, 4 runs (96 to 102 atoms): 113 to 326 s each on 16 vCPUs (AMD EPYC, Intel Xeon).", "r²SCAN optical spectrum in VASP, 4 runs (96 to 102 atoms): 573 to 893 s each on 16 vCPUs (AMD EPYC).", "r²SCAN+rVV10 elastic constants in VASP, 5 runs (96 to 102 atoms): 492 to 1,555 s each on 16 vCPUs (AMD EPYC)."]}